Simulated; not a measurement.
{"formula": "NiPS3", "space_group": "C2/m", "property": "vacancy", "of": {"defect": "P vacancy", "charge": 0}, "method": {"name": "r²SCAN+rVV10 supercell, relaxed in a fixed cell", "program": "dft", "known_error": "In 25 pure metals the vacancy's energy was 0.3 eV from the measured one on average and up to 1.1 eV off, and five vacancies other than O's in compounds with a gap were 0.2 to 1.1 eV too low; no alloy or metallic compound was checked, and of magnetic compounds only two oxides, whose O vacancies were 0.3 and 0.9 eV too high."}, "notes": ["It is in an antiferromagnetic supercell of 60 atoms that repeats every 10.0 Å.", "In the compound the chemical potential of P is at most its element's, and wherever it is lower, the vacancy costs less by as much.", "Only the neutral defect was calculated, though in a crystal with a gap a charged one may cost less.", "The remaining notes are on the crystal's structure and ground state.", "Without a U, the gap in r²SCAN+rVV10 of a compound with moments on an open d shell can be several times too narrow.", "r²SCAN+rVV10 can choose the wrong magnetic order, or give one to a crystal that really has none."], "structure": {"cell": {"a": 5.806, "b": 10.053, "c": 6.628, "beta": 106.88}, "sites": [["Ni", "4g", 0, 0.1666, 0], ["P", "4i", 0.4424, 0, 0.8295], ["S", "4i", 0.2384, 0, 0.241], ["S", "8j", 0.2516, 0.3287, 0.2403]], "relaxed_in": "r²SCAN+rVV10", "starting_structure": "a calculated one from the Materials Project"}, "values": {"formation_energy_with_its_atom_put_in_its_element_eV": 2.37, "the_same_with_no_atom_moved_eV": 5.76, "element_as": "black P (space group Cmce; measured enthalpies usually start from red P or else from white P, which lies higher)", "change_of_net_moment_muB": 3.0}, "ground_state": {"method": "r²SCAN+rVV10", "program": "dft", "energy_above_hull_meV_per_atom": 0, "magnetic_order": "antiferromagnetic"}, "notes_on_the_results": {"notes": ["Relaxing moves the nearest atoms: 3 S by 0.09 to 0.24 Å inwards; 1 P by 1.08 Å inwards. The distances that shorten by 0.4 Å or more, to under 3.6 Å, are 2 P–S from 3.28 to 2.21 Å, 1 P–S from 3.28 to 2.29 Å, 3 S–S from 3.64 to 3.00 Å and 3 S–S from 3.64 to 3.16 Å.", "The crystal's gap in r²SCAN+rVV10 is 1.54 eV, and the vacancy leaves 3.0 electrons in it, about 0.3 eV above the valence band, and 7.0 empty states in it, about 1.1 eV above the valence band (from 0.8 to 1.4 eV in this cell). Further empty levels lie down to about 0.1 eV under the conduction band.", "A learned potential (PET-OMat) gave DFT its first guess, and found no other low minimum by pushing the atoms around this vacancy. Four further starting structures for DFT had a new bond between two of the vacancy's anions, or one anion moved into the empty site. Those gave no clearly lower form. Also relaxed: the same site from a starting structure with bonded anions, 0.08 eV higher (its largest move is S's 1.95 Å, its shortest new contact is S–S at 2.07 Å and its highest filled level lies about 0.8 eV above the valence band); the same site from a starting structure with an anion in the empty site, 0.33 eV higher (its largest move is S's 1.94 Å, its shortest new contact is S–S at 2.07 Å and its highest filled level lies about 1.2 eV above the valence band); the same site from the undistorted crystal, 1.22 eV higher (its largest move is S's 0.83 Å, its shortest new contact is P–S at 2.07 Å and its highest filled level lies about 0.5 eV above the valence band). A hybrid might put the form with bonded anions lowest, since a functional without exact exchange favours holes that are spread out. HSE with 34.5% exact exchange and spin–orbit coupling puts the Te–Te pair of CdTe's Cd vacancy 0.52 eV under the tetrahedral form (Kavanagh et al., arXiv:2103.00984)."]}, "run_times": {"this_property": ["The learned potential PET-OMat, relaxations of a supercell with a vacancy (59 atoms, 1 defect position): 26 s on 16 vCPUs (AMD EPYC).", "r²SCAN+rVV10 relaxation in a fixed cell, 7 runs (6 k-points, spin-polarised): from 44 s (60 atoms, 5 steps) to 2.8 min (59 atoms, 16 steps) on 16 vCPUs (Intel Xeon), summing to 13 min.", "r²SCAN+rVV10 single point, 6 runs (spin-polarised): from 9 s (20 atoms, 48 k-points) to 70 s (59 atoms, 16 k-points) on 16 vCPUs (Intel Xeon), summing to 4.2 min.", "r²SCAN+rVV10 single point (20 atoms, 18 k-points, spin-polarised): 30 s on 4 vCPUs (Intel Xeon).", "Together these used 4.6 vCPU-hours.", "Its runs, timed or not, include those on the perfect crystal, but not any shared ones behind its element's energy."]}}